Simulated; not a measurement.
{"formula": "GdCo5", "space_group": "P6/mmm", "property": "magnetic ground state among collinear orders", "method": {"name": "r²SCAN", "program": "dft", "known_error": "On metals of V to Ni other than oxides and halides in our tests, it told rightly whether a magnet has a net moment or is an antiferromagnet in 82 of 96, made strong magnets' net moments 14% too large on average, and gave moments to 13 of 22 that have no magnetic order. Its competing phases and elements may have used any of our builds. Put on one zero, their energies agreed within 0.13 meV per atom in nine of ten, but about one magnetic run in fifty ended in another state."}, "notes": ["The moments are spins alone, and a site's is that within a sphere whose radius is about 0.4 of its atom's shortest bond.", "A label such as Co1 counts that element's sites, in the structure's order.", "Moments that are too large can reverse the polarisation's sign, as they do in iron.", "In our tests r²SCAN made most magnetic metals' net moments too large, a few by over half. A weak moment can be several times too large, and even a large one may not be real."], "caution": "Some of these results are doubtful; see the notes after them.", "values": {"magnetic_order": "ferrimagnetic", "kind_of_order_is_decided_in_this_method": true, "net_moment_μB_per_formula_unit": 0.85, "magnetisation_T": 0.12, "site_moments_μB": {"Gd": -7.25, "Co1": 1.86, "Co2": [1.89, 1.85]}, "spin_polarisation_at_fermi_level_percent": -73, "list_of_orders": [{"order": "the ground state's order (spins opposed in none of the Co1–Co2 pairs at 2.41 Å, none at 2.43 Å, none of the Co1–Co1 pairs at 2.87 Å and all of the Co1–Gd pairs at 2.78 Å)", "energy_meV_per_magnetic_atom": -58}, {"order": "parallel spins", "energy_meV_per_magnetic_atom": 0}, {"order": "spins opposed in half of the Co1–Co2 pairs at 2.41 Å, none at 2.43 Å, none of the Co1–Co1 pairs at 2.87 Å and all of the Co1–Gd pairs at 2.78 Å", "energy_meV_per_magnetic_atom": 83}]}, "measured": ["The measured magnetic order is ferrimagnetic, with the Gd moments antiparallel to the Co moments (quoted by Tedstone et al., arXiv:1903.11442, 2019).", "The measured net moment is 1.74 μB per formula unit, at 4 K, by SQUID magnetometry, on a single crystal (Patrick et al., arXiv:1708.00288, 2017).", "A real order can be non-collinear, or repeat over a longer distance than any of the few arrangements that are calculated.", "A measured moment includes the orbital part, which a calculation without spin–orbit coupling leaves out.", "Measured: saturation magnetisation 0.363 T (CaCu5 type).", "Measured: saturation magnetisation 0.36 T (CaCu5 type, 298 K).", "Measured: saturation moment per atom 0.2 μB (hexagonal, 0 K).", "Measured: saturation moment per atom 0.267 μB (CaCu5 type)."], "structure": {"cell": {"a": 5, "c": 3.874}, "sites": [["Gd", "1a", 0, 0, 0], ["Co", "2c", "1/3", "2/3", 0], ["Co", "3g", 0.5, 0, 0.5]], "relaxed_in": "r²SCAN", "starting_structure": "a measured one from the Crystallography Open Database"}, "ground_state": {"method": "r²SCAN", "program": "dft", "energy_above_hull_meV_per_atom": 0}, "notes_on_the_results": {"notes": ["By their coarse meshes of k-points, the list's energies can be several meV off.", "The polarisation is averaged over about 0.1 eV, and is negative since it favours the minority spin.", "Learned potentials relaxed some other structures of this formula and put them higher, and DFT didn't calculate them, so one may still be lower.", "Spins are parallel out to 2.50 Å, and opposed in all of the Co1–Gd pairs at 2.89 Å and in all of the Co2–Gd pairs at 3.16 Å.", "This is the lowest state found from 30 collinear starts. The list's distances and energies, per Gd or Co atom, are from rougher runs with fewer k-points, on the structure relaxed from parallel spins. With the two compared states relaxed and with the full k-points, this state lies 58 meV per Gd or Co atom below parallel spins. The list leaves out further states, from +96 up.", "In its magnetic order, a distortion strains the crystal by up to 1.6% and shifts atoms by up to 0.06 Å, which is averaged out in the structure that is given.", "The search for the ground state has two passes, and its times and messages cover both. That descent is used where it ends clearly lower. The competing phases had no such descent, so a magnetic one may have a lower state too, which would raise the crystal against it. Other runs, those with parallel spins too, may have ended in higher fillings of the orbitals with no warning, so the differences between the magnetic orders can be off either way.", "The filling of the orbitals can lower the symmetry, and so split sites and k-points that would be equivalent. The space group, polarity and names of k-points here are those of the structure with any slight distortion averaged out. To within 0.01 Å, the relaxed atoms themselves have the space group Cmmm."]}}